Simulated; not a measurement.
{"formula": "Rb2CaHgBr6", "space_group": "P2_1/c", "property": "Bader charges", "method": {"name": "r²SCAN+rVV10, with Bader's analysis of the density", "program": "our DFT code", "known_error": "In our tests on over 100 crystals, our DFT code's and VASP's mean charges of an element differed by 0.01 e in the median, and by about 0.3 e at most, in perchlorates, where our DFT code's match a calculation with all the electrons."}, "notes": ["A Bader charge is not an oxidation state: in a salt it's usually smaller, and in an alloy it also counts how the atoms share the space.", "Our own script averages the atoms' charges, and gives any maximum of the density on a bond between two like atoms of a non-metal or metalloid to those atoms.", "The values leave out spin–orbit coupling.", "The remaining notes are on the crystal's structure and ground state.", "The gap of a halide in r²SCAN+rVV10 is typically 25 to 35% too narrow, by our tests.", "With spin–orbit coupling a gap in r²SCAN+rVV10 is usually too narrow, so it needn't be nearer the real one than the gap without."], "structure": {"cell": {"a": 7.561, "b": 7.967, "c": 13.329, "beta": 124.18}, "sites": [["Rb", "4e", 0.2779, 0.0764, 0.7513], ["Ca", "2a", 0, 0, 0], ["Hg", "2d", 0.5, 0, 0.5], ["Br", "4e", 0.1709, 0.0064, 0.2534], ["Br", "4e", 0.2345, 0.6932, 0.0402], ["Br", "4e", 0.3508, 0.1982, 0.0404]], "relaxed_in": "r²SCAN+rVV10", "starting_structure": "a calculated one from the Alexandria database"}, "values": {"mean_charges_e": {"Rb": 0.86, "Ca": 1.55, "Hg": 0.82, "Br": -0.68}, "mean_basin_volumes_Å3": {"Rb": 28.6, "Ca": 13.6, "Hg": 20.8, "Br": 39.9}}, "ground_state": {"method": "r²SCAN+rVV10", "program": "our DFT code", "energy_above_hull_meV_per_atom": 31, "magnetic_order": "none"}, "run_times": {"this_property": ["Our DFT code, r²SCAN+rVV10 single point with Bader charges (20 atoms, 75 k-points): 31 s on 16 vCPUs (Intel Xeon)."]}}